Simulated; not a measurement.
{"molecule": "VCl3I", "what": "The cross section and rate for the ionisation of trichloroiodovanadium by electrons, with its polarisability, in the gas", "formula": "Cl3IV", "about": "Each species is calculated as one molecule in vacuum, in its lowest form found. Molecules are chosen to fill series, and some have never been made.", "series": ["The ions of MCl3I, in the gas", "The ions of VCl3X, in the gas", "The ions of VCl₄₋ₙIₙ, in the gas"], "method": {"structure": "The lowest form found of the neutral, a doublet, from starts that the learned potential OrbMol-v2 proposed. It was relaxed in ωB97X-D3(BJ), in PySCF.", "cross_section": "The binary-encounter-Bethe (BEB) model of Kim and Rudd (Phys. Rev. A 50, 3954), a formula with no fitted constant, on the binding and kinetic energies of Hartree–Fock orbitals from PySCF 2.15.1. Those are in def2-TZVP. The level with the largest share (50%) of the orbital that ωB97X-D3(BJ)'s ion lacks is moved to ωB97M-V's vertical ionisation energy, as is any that lies above that, and the others keep Hartree–Fock's energies, which are often too deep. The rates depend strongly on those levels, so they're rougher than the peak. It's the total over all the ions that a collision gives, but leaves out excitation followed by autoionisation. Orbitals of like energies are listed together. Atoms beyond Ne have that basis uncontracted, and SBKJC core potentials, after Huo and Kim (Chem. Phys. Lett. 319, 576). Ionisation from those cores is left out.", "on_G₀W₀'s_levels": "The same sum, on ωB97X-D3(BJ)'s orbitals in that basis, with their binding energies from PySCF's G₀W₀ (density-fitted, by analytic continuation), and with no level moved. Each estimates a band of the photoelectron spectrum, without spin–orbit coupling, though beyond about 20 eV a real band often breaks up into satellites. Levels that DFT puts deeper than 40 eV only keep DFT's energies, and are marked so. A level's make-up is Löwdin's, in the free atoms' orbitals. Each spin has levels of its own, which only roughly stand for the ion's multiplets.", "dipole_and_polarisability": "ωB97M-V without its VV10 term, in PySCF, with all electrons in x2c-TZVPPall and diffuse functions. The polarisability is the electronic part alone, from the dipole in small static fields."}, "checks_against_measurements": ["On 1 measured peak cross section of a transition metal's compound, BEB on Hartree–Fock's levels is off by 0.30 Å² (2.0%), but that is too few to judge. BEB on G₀W₀'s levels is off by 9.7%.", "The rates, and the cross sections away from the peak, aren't checked.", "On 23 measured first photoelectron bands of transition metals' compounds (mostly closed shells), G₀W₀ is off by a mean of 0.25 eV (2.6%) and at most 0.7 eV, which passes the limit of 5% that was set beforehand. Their deeper levels aren't checked.", "On 16 measured polarisabilities (of hydrides, halides, three metallocenes and OsO4), ωB97M-V is off by a mean of 0.31 Å³ (3.6%), which passes the limit of 6% that was set beforehand, as do its trends. It had no case like this one, so this counts as unchecked."], "doubts": ["Some of these results are doubtful; see the notes after them."], "vertical_ionisation_energy_eV": {"ωB97M-V": 9.38, "PBE0-D3(BJ)": 9.06, "r²SCAN-D4": 8.5, "B2GP-PLYP-D3(BJ)": 7.88, "CCSD(T)": 8.55}, "Hartree–Fock_orbitals_[binding_eV,kinetic_eV,electrons]": [[10.9, 16.0, 4], [12.7, 27.9, 1], [12.8, 24.4, 2], [12.9, 34.0, 2], [13.6, 23.0, 3], [14.0, 23.4, 2], [14.3, 23.9, 2], [14.3, 26.1, 2], [15.0, 34.2, 3], [15.1, 40.3, 1], [15.5, 32.8, 1], [15.6, 25.3, 1], [19.2, 125.8, 1, "moved to the ionisation energy"], [24.9, 11.9, 2], [29.9, 16.9, 4], [30.3, 15.2, 2], [58.7, 75.1, 2], [60.5, 75.6, 1], [61.9, 75.7, 1], [63.3, 76.0, 2], [92.5, 41.5, 1], [95.4, 41.6, 1]], "BEB_cross_section_Å²": {"10 eV": 0.0166, "12 eV": 0.4, "15 eV": 2.12, "20 eV": 6.34, "30 eV": 11.6, "50 eV": 15.6, "70 eV": 16.3, "100 eV": 15.7, "200 eV": 12.2, "500 eV": 7.11, "1000 eV": 4.29}, "its_peak": {"eV": 70, "Å²": 16.3}, "BEB_rate_coefficient_for_Maxwellian_electrons_m³_per_s": {"kT = 2 eV": {"value": 3.2e-16, "with_the_methods'_highest_and_lowest_ionisation_energies": [3.2e-16, 3.7e-16]}, "kT = 3 eV": {"value": 3e-15, "with_the_methods'_highest_and_lowest_ionisation_energies": [3e-15, 3.2e-15]}, "kT = 5 eV": {"value": 2.1e-14, "with_the_methods'_highest_and_lowest_ionisation_energies": [2.1e-14, 2.2e-14]}, "kT = 10 eV": {"value": 1.2e-13, "with_the_methods'_highest_and_lowest_ionisation_energies": [1.2e-13, 1.2e-13]}}, "on_G₀W₀'s_levels": {"G₀W₀_levels_[binding_eV,kinetic_eV,electrons,make-up]": [[9.6, 49.0, 1, "68% I 5p"], [10.3, 17.3, 3, "80% I 5p"], [10.6, 51.5, 1, "61% Cl 3p, 20% V 3d"], [11.8, 25.0, 2, "100% Cl 3p"], [11.8, 31.1, 2, "72% I 5p"], [12.5, 24.0, 4, "84% Cl 3p"], [12.9, 25.6, 3, "89% Cl 3p"], [13.2, 28.4, 1, "82% Cl 3p"], [13.2, 31.3, 1, "77% Cl 3p, 21% V 3d"], [13.3, 69.3, 1, "58% V 3d, 39% Cl 3p"], [13.6, 39.4, 3, "77% Cl 3p"], [13.6, 46.6, 1, "70% Cl 3p, 26% V 3d"], [14.0, 27.6, 1, "83% Cl 3p"], [14.1, 31.0, 1, "80% Cl 3p"], [21.5, 12.0, 2, "92% I 5s"], [25.1, 17.2, 4, "94% Cl 3s"], [25.5, 15.3, 2, "84% Cl 3s"], [50.8, 74.0, 2, "99% V 3p", "DFT's"], [52.5, 74.6, 4, "99% V 3p", "DFT's"], [79.6, 41.0, 2, "98% V 3s", "DFT's"]], "BEB_cross_section_Å²": {"10 eV": 0.0217, "12 eV": 0.661, "15 eV": 3.31, "20 eV": 7.93, "30 eV": 13.7, "50 eV": 17.9, "70 eV": 18.5, "100 eV": 17.7, "200 eV": 13.7, "500 eV": 7.9, "1000 eV": 4.75}, "its_peak": {"eV": 68, "Å²": 18.5}, "BEB_rate_coefficient_for_Maxwellian_electrons_m³_per_s": {"kT = 2 eV": 4.8e-16, "kT = 3 eV": 4.2e-15, "kT = 5 eV": 2.8e-14, "kT = 10 eV": 1.4e-13}, "agreement": "Its first level, at 9.60 eV, is 2% above ωB97M-V's vertical ionisation energy without its spin–orbit shift. Its peak is 14% above that on Hartree–Fock's levels, and its rate at kT = 3 eV is 39% above theirs."}, "in_ωB97M-V": {"dipole_moment_D": 0.4, "mean_polarisability_Å³": 17.7}, "atoms_in_ωB97X-D3(BJ)_Å": "V 0.000 0.000 0.000; Cl 0.774 -1.715 -0.974; Cl 1.119 1.748 -0.410; Cl -0.101 -0.440 2.070; I -2.277 0.416 -0.826", "notes_on_the_results": {"doubts": ["ωB97M-V is 0.83 eV from CCSD(T) for the vertical ionisation energy, so the main value is unsure.", "CCSD(T) is unsure, since its triples move it by 1.21 eV for the vertical ionisation energy.", "The double hybrid lies 0.62 eV outside the other functionals' range for the vertical ionisation energy. Either side may be wrong, as where one determinant describes a species badly."]}, "run_times": ["ωB97X-D3(BJ) relaxations of a neutral species, with its vibrations, and its single points in four functionals and with spin–orbit coupling, and its ions at that structure, its Hartree–Fock orbitals and its dipole in small fields, in PySCF (5 atoms): 1,167 s on 8 vCPUs (AMD EPYC).", "ωB97X-D3(BJ) single points of a neutral and its cation, with the neutral's Hartree–Fock orbitals and G0W0 levels, in PySCF (5 atoms): 211 s on 4 vCPUs (Intel Xeon)."]}